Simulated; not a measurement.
{"formula": "ZrBi4", "space_group": "I-42m", "property": "relaxed structure and formation energy", "method": {"name": "r²SCAN+rVV10", "program": "our DFT code"}, "notes": ["A learned potential took the relaxation's first steps, and DFT finished it. No distortion of lower symmetry was looked for, except any that an order of spins or orbitals brings, so the crystal may be unstable against one.", "The values with spin–orbit coupling rest on a further run, with no atom moved. All the others leave it out. In our tests on six compounds, our DFT code and VASP differed by 0.01 eV per atom on average in the coupling's effect on the formation energy.", "The hull is built from a list of measured and predicted phases of these elements, in the same method. Most of those were relaxed by a learned potential and then loosely by DFT, which in a few left the potential's cell as it was.", "In our tests the cohesive energies of 22 transition metals missed by 0.4 eV per atom on average, and a compound carries its elements' errors in proportion.", "Without spin–orbit coupling, which lowers free atoms of Tl, Pb, Bi and Po, the cohesive energy is too high.", "The states at the Fermi level are averaged over about 0.1 eV.", "Our list of phases has no other structure of this formula, so none was compared."], "values": {"formation_energy_eV_per_atom": -0.116, "energy_above_hull_meV_per_atom": 116, "cohesive_energy_eV_per_atom": 3.35, "band_gap_eV": 0.0, "states_at_fermi_level_per_eV_per_atom": 0.53, "unenhanced_sommerfeld_coefficient_mJ_per_K2_per_mol_of_atoms": 1.25, "density_g_per_cm3": 10.23, "volume_Å3_per_atom": 30.09, "magnetic_order": "none", "formation_energy_with_spin_orbit_eV_per_atom": -0.097, "band_gap_with_spin_orbit_eV": 0.0, "states_at_fermi_level_with_spin_orbit_per_eV_per_atom": 0.61, "dimensions_of_bonding": 3, "is_polar": false, "nearest_neighbours_Å": {"Zr–Bi": 3.02}, "neighbours": {"Zr": "8 Bi (4 at 3.02 and 4 at 3.08 Å) [triangular dodecahedron]", "Bi": "2 Zr at 3.02 and 3.08 Å and 3 Bi (2 at 3.23 and 1 at 3.52 Å)"}, "lowest_mixture_of_other_formulas": [{"formula": "ZrBi2", "space_group": "Pnnm", "share_of_atoms": 0.6, "formation_energy_eV_per_atom": -0.387, "structure_is_from": "the Materials Project"}, {"formula": "Bi", "share_of_atoms": 0.4}], "energy_above_that_mixture_meV_per_atom": 116}, "structure": {"cell": {"a": 6.516, "c": 7.089}, "sites": [["Zr", "2a", 0, 0, 0], ["Bi", "8i", 0.1912, 0.1912, 0.3555]], "relaxed_in": "r²SCAN+rVV10", "before_relaxation": {"source": "a calculated one from the Alexandria database", "space_group": "I-42m", "cell": {"a": 6.581, "c": 7.147}, "sites": [["Zr", "2a", 0, 0, 0], ["Bi", "8i", 0.1922, 0.1922, 0.3518]]}}, "notes_on_the_results": {"notes": ["The formation energy is relative to ω-Zr (lower in r²SCAN+rVV10 than its usual form) and rhombohedral Bi.", "No lower state came from starting with parallel or opposed spins."], "on_the_method": {"known_error": "On compounds with a large volume per atom in our tests, it missed measured formation enthalpies by 0.06 eV per atom and volumes by 1.7% on average. Its competing phases and elements may have used any of our builds. Put on one zero, their energies agreed within 0.13 meV per atom in nine of ten, but about one magnetic run in fifty ended in another state."}}, "run_times": {"relaxation_and_ground_state": ["The learned potential PET-MAD, first guess at the structure, which DFT may not use (5 atoms): 9 s on 4 vCPUs (AMD EPYC).", "Our DFT code, r²SCAN+rVV10 single point, 6 runs: from 11 s (5 atoms, 4×4×4 k-mesh, spin-polarised) to 22 s (5 atoms, 6×6×6 k-mesh, spin-polarised, light settings) on 4 vCPUs (Intel Xeon), summing to 1.8 min.", "Our DFT code, r²SCAN+rVV10 single point, 2 runs (10 atoms, 108 k-points, spin-polarised, light settings): 6 to 8 s each on 16 vCPUs.", "Our DFT code, r²SCAN+rVV10 relaxation (5 atoms, 256 k-points, 6 steps): 28 s on 4 vCPUs (Intel Xeon).", "Our DFT code, r²SCAN+rVV10 single point with band energies (5 atoms, 7×7×7 k-mesh, bands at 149 k-points): 36 s on 4 vCPUs (Intel Xeon).", "Our DFT code, r²SCAN+rVV10 single point with density of states (5 atoms, 5×5×5 k-mesh, 10×10×10 k-mesh for the density of states): 21 s on 4 vCPUs (Intel Xeon).", "Our DFT code, r²SCAN+rVV10+SOC single point with density of states (5 atoms, 5×5×5 k-mesh, 10×10×10 k-mesh for the density of states): 15 s on 16 vCPUs (Intel Xeon).", "Together these used 21 vCPU-minutes."]}}